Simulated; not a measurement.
{"material": "amorphous SiO₂/largely crystalline HfO₂ with an oxide layer of 75% Te and 25% Sr", "family": "dipole layers between amorphous silica and largely crystalline hafnia", "design": {"dopant": "Sr", "codopant": "Te", "share": 75}, "added_cations_1e14_per_cm2": {"Sr": 1.81, "Te": 5.44}, "method": "Learned potentials made this structure. NEP89 quenched the two films, and PET-MAD relaxed them, and then, with every mass set to 25 u, melted the middle of the stack at 5000 K, held it at 3200 K for 4.5 ps, cooled it to 1400 K in 9 ps and then to 100 K, and relaxed it. r²SCAN at 500 eV (PAW, Γ point, dipole correction) then relaxed it for up to 12 steps, towards 0.12 eV/Å. Atoms tagged 0 stayed where the potentials put them, and those tagged 2 moved as one body. The undoped stacks' and crystalline oxides' values were calculated beforehand in the DFT code, with the same PAW files. A threshold shift is the vacuum step of a blank, which is the same stack with a layer of HfO₂, less this stack's.", "check_against_measurements": "This method missed its check: for six elements, differences between mean shifts were 0.32 V off, where 0.25 was allowed and predicting no change gives 0.44. That supports a large change's direction, and not its size. The other quantities are unchecked. Measured with Sr alone, in other stacks: the most negative of five caps of unknown dose (Kirsch et al., Applied Physics Letters, 2008), whose shifts were 0.25 to 0.6 V in size (Sivasubramani et al., VLSI Symposium 2007). No measured shift was compared for Te.", "limits": "There is no silicon channel, gate metal or fixed charge, and the layer was put at the interface by hand. The potentials have no explicit long-range electrostatics. PET-MAD's energies favour large dipoles more than r²SCAN's do, so it probably exaggerates differences between layers. The slab's free faces can set its gap. The melt's height is fixed by an assumed volume for each oxide, which the added thickness mostly repeats.", "note": "This is one small glass. Its step scatters from glass to glass by 0.6 to 1.2 V, depending on the layer, so only the mean of many is a prediction. A state's shares are as the DFT code divides it among the atoms, and another division would give other shares.", "zero_of_the_shifts": "The blank only adds HfO₂ to HfO₂, which should shift nothing, yet its vacuum step lies 0.26 ± 0.05 V from that of the stack with no layer, for an unknown cause. So the zero of these shifts is unsure by about that much, and those from the blank were mostly more negative than the measured ones.", "threshold_shift_of_all_cells_V": {"mean": -0.873, "standard_error": 0.079, "cells": 127, "mean_from_the_stack_with_no_layer": -0.61}, "r2SCAN": {"vacuum_step_hafnia_less_silica_eV": -0.708, "slab_gap_eV": 3.512, "highest_filled_state_shares": {"O": 0.78, "Si": 0.0, "Hf": 0.02, "Te": 0.2, "Sr": 0.0}, "lowest_empty_state_shares": {"O": 0.45, "Si": 0.01, "Hf": 0.04, "Te": 0.5, "Sr": 0.0}, "threshold_shift_V": -0.885, "largest_force_left_eV_per_angstrom": 0.11, "dopants": {"Sr": {"effective_coordination_number": 8.02, "oxygen_bond_angstrom": 2.585, "share_of_its_oxygens_on_Si": 0.06, "share_of_its_oxygens_on_Hf": 0.88}, "Te": {"effective_coordination_number": 3.12, "oxygen_bond_angstrom": 1.902, "share_of_its_oxygens_on_Si": 0.11, "share_of_its_oxygens_on_Hf": 0.72}}, "Si_O_Si_bridges": 46, "oxygens_on_one_Si": 4, "O_O_bonds": 0}, "structure_from_the_learned_potentials": {"cell_angstrom": [10.5, 10.5, 30.0], "elements": "O O O Si O O Si O O Si Si Si O O Si Si O Si O Si O Si Si Si O O Si O Si O O O Si Si O O Si O O Si O O Si O O O O O O O O O O Si O Si Si O O Si O O O O O O O O Si O O O O O O O Hf Hf Hf Hf Hf Hf O Hf O Hf O O O O Hf O Hf O O O Hf O O Hf O O O O O O Hf Hf O O O O Hf Hf O O O O O O O O O O Hf O O O O O Hf Hf Hf Hf O Hf O Hf O O O O O Hf O Te Te O Te O O O O O Te O O O Te O O O Sr O Te Sr", "tags": "1001000010000011101111011111001000101000010000101111001100011000011101012112222121111112122211222211221111112121212121112122212122112222121212211111111111111111111111", "positions_angstrom": [[1.267, 0.266, 12.891], [1.394, 6.51, 7.591], [8.62, 4.161, 5.334], [0.49, 6.336, 11.084], [8.257, 10.079, 8.874], [5.277, 7.773, 5.806], [3.845, 8.242, 6.374], [9.301, 0.424, 6.772], [4.963, 8.385, 10.311], [4.896, 7.31, 9.084], [1.675, 0.043, 8.959], [8.517, 4.153, 8.462], [9.757, 8.275, 7.505], [2.667, 0.768, 7.922], [8.311, 9.948, 10.544], [7.004, 2.231, 11.187], [5.713, 2.391, 12.166], [6.628, 7.547, 6.66], [4.342, 5.928, 9.748], [2.613, 0.252, 12.01], [4.06, 2.212, 10.086], [7.354, 7.533, 12.394], [4.367, 3.67, 6.376], [4.522, 8.272, 11.879], [9.742, 10.185, 11.347], [8.277, 7.492, 13.696], [8.344, 4.887, 11.332], [0.635, 7.364, 12.303], [2.022, 5.938, 6.209], [6.277, 7.185, 8.226], [7.831, 8.503, 11.133], [3.202, 4.806, 6.242], [3.911, 0.792, 6.912], [8.727, 9.536, 7.423], [6.535, 2.614, 9.676], [3.847, 7.892, 7.978], [10.209, 10.418, 12.892], [3.892, 2.138, 5.954], [4.679, 3.568, 7.966], [0.535, 7.675, 8.312], [0.061, 2.708, 6.503], [8.085, 3.32, 11.711], [7.195, 4.681, 6.004], [7.486, 8.92, 6.592], [1.434, 8.998, 8.556], [0.747, 5.16, 5.492], [0.848, 2.022, 18.441], [3.81, 9.864, 6.131], [0.012, 7.092, 9.735], [7.42, 0.672, 11.149], [5.869, 8.123, 12.776], [3.234, 1.688, 12.435], [7.202, 4.192, 7.542], [10.064, 4.243, 6.153], [7.275, 5.974, 11.886], [3.443, 5.638, 11.086], [5.148, 2.332, 8.894], [7.341, 6.294, 5.943], [0.371, 0.977, 8.758], [4.204, 2.679, 11.63], [2.224, 0.104, 10.462], [2.702, 7.331, 5.619], [9.688, 4.899, 7.605], [8.979, 2.593, 8.578], [5.714, 4.137, 5.526], [1.868, 5.545, 10.75], [3.878, 4.25, 11.791], [8.199, 5.0, 9.746], [9.943, 1.676, 7.627], [3.678, 6.901, 12.08], [5.21, 1.019, 7.908], [3.666, 9.559, 12.367], [9.926, 0.826, 24.666], [5.101, 2.599, 19.719], [6.367, 3.766, 17.159], [1.177, 3.219, 22.65], [2.929, 4.636, 23.132], [1.177, 1.974, 24.238], [8.182, 7.218, 24.241], [6.56, 9.159, 18.875], [6.429, 4.638, 23.131], [8.19, 6.386, 20.61], [2.861, 0.087, 17.254], [8.357, 1.031, 20.648], [1.365, 3.738, 15.71], [4.526, 0.945, 20.666], [8.27, 10.282, 19.067], [8.188, 8.468, 22.659], [3.283, 2.878, 17.505], [1.178, 5.747, 22.851], [9.929, 9.883, 23.144], [1.18, 8.468, 22.658], [9.89, 3.794, 19.221], [1.71, 7.209, 14.94], [9.932, 8.515, 24.621], [2.928, 8.517, 24.614], [8.178, 1.972, 24.236], [2.926, 3.269, 24.606], [5.491, 8.973, 17.114], [9.737, 8.843, 18.189], [9.927, 3.268, 24.612], [4.677, 0.498, 22.847], [2.747, 2.154, 20.468], [9.851, 5.348, 14.678], [6.467, 0.162, 21.016], [3.402, 7.653, 19.952], [4.674, 6.352, 20.636], [2.838, 9.182, 18.726], [4.68, 5.751, 22.843], [4.705, 10.124, 19.196], [6.426, 3.268, 24.602], [3.1, 5.057, 21.052], [2.926, 9.885, 23.14], [6.442, 3.945, 19.166], [2.933, 6.074, 24.66], [6.447, 5.059, 21.012], [8.18, 0.495, 22.852], [9.743, 5.042, 20.954], [9.917, 10.324, 21.138], [10.096, 2.273, 20.574], [2.928, 0.828, 24.662], [7.899, 8.231, 17.649], [1.176, 0.496, 22.853], [4.675, 3.225, 22.648], [6.428, 9.886, 23.14], [6.415, 7.57, 20.105], [6.43, 6.075, 24.659], [1.153, 7.806, 18.256], [8.184, 3.219, 22.65], [8.18, 5.748, 22.848], [10.32, 7.236, 14.104], [3.062, 3.792, 19.352], [4.676, 1.974, 24.232], [4.681, 7.221, 24.238], [9.929, 6.073, 24.664], [9.93, 4.634, 23.136], [9.439, 7.703, 19.864], [1.18, 7.22, 24.242], [8.116, 5.276, 18.948], [6.431, 8.517, 24.612], [2.847, 10.2, 20.987], [4.679, 8.473, 22.656], [6.426, 0.828, 24.66], [1.09, 0.904, 20.483], [7.548, 1.427, 15.992], [4.6, 8.04, 15.749], [8.496, 10.343, 15.229], [0.983, 9.968, 19.11], [10.042, 3.592, 15.36], [4.67, 5.157, 19.016], [10.082, 9.266, 14.037], [7.509, 3.986, 14.735], [9.501, 4.032, 17.133], [10.091, 7.415, 16.399], [1.93, 1.729, 16.862], [7.941, 2.652, 19.472], [5.525, 6.468, 15.718], [9.226, 0.972, 13.744], [6.308, 2.86, 15.524], [9.755, 10.371, 16.585], [1.242, 4.633, 19.083], [3.231, 7.654, 17.096], [7.833, 6.037, 16.427], [9.887, 5.259, 11.644], [1.42, 6.612, 16.73], [1.157, 6.757, 20.579]]}, "structure_after_r2SCAN": {"cell_angstrom": [10.5, 10.5, 30.0], "elements": "O O O Si O O Si O O Si Si Si O O Si Si O Si O Si O Si Si Si O O Si O Si O O O Si Si O O Si O O Si O O Si O O O O O O O O O O Si O Si Si O O Si O O O O O O O O Si O O O O O O O Hf Hf Hf Hf Hf Hf O Hf O Hf O O O O Hf O Hf O O O Hf O O Hf O O O O O O Hf Hf O O O O Hf Hf O O O O O O O O O O Hf O O O O O Hf Hf Hf Hf O Hf O Hf O O O O O Hf O Te Te O Te O O O O O Te O O O Te O O O Sr O Te Sr", "tags": "1001000010000011101111011111001000101000010000101111001100011000011101012112222121111112122211222211221111112121212121112122212122112222121212211111111111111111111111", "positions_angstrom": [[1.286, 0.283, 12.872], [1.394, 6.51, 7.591], [8.62, 4.161, 5.334], [0.509, 6.325, 11.063], [8.257, 10.079, 8.874], [5.277, 7.773, 5.806], [3.845, 8.242, 6.374], [9.301, 0.424, 6.772], [4.964, 8.4, 10.291], [4.896, 7.31, 9.084], [1.675, 0.043, 8.959], [8.517, 4.153, 8.462], [9.757, 8.275, 7.505], [2.667, 0.768, 7.922], [8.332, 9.978, 10.535], [7.016, 2.241, 11.174], [5.728, 2.399, 12.159], [6.628, 7.547, 6.66], [4.366, 5.926, 9.748], [2.63, 0.263, 11.999], [4.064, 2.223, 10.086], [7.392, 7.576, 12.411], [4.367, 3.67, 6.376], [4.542, 8.284, 11.862], [9.782, 10.285, 11.259], [8.255, 7.564, 13.75], [8.368, 4.9, 11.317], [0.64, 7.366, 12.267], [2.022, 5.938, 6.209], [6.277, 7.185, 8.226], [7.9, 8.539, 11.16], [3.202, 4.806, 6.242], [3.911, 0.792, 6.912], [8.727, 9.536, 7.423], [6.538, 2.613, 9.664], [3.847, 7.892, 7.978], [10.209, 10.528, 12.813], [3.892, 2.138, 5.954], [4.679, 3.568, 7.966], [0.535, 7.675, 8.312], [0.061, 2.708, 6.503], [8.097, 3.332, 11.682], [7.195, 4.681, 6.004], [7.486, 8.92, 6.592], [1.434, 8.998, 8.556], [0.747, 5.16, 5.492], [0.768, 2.248, 18.254], [3.81, 9.864, 6.131], [0.015, 7.083, 9.72], [7.413, 0.679, 11.146], [5.896, 8.166, 12.741], [3.253, 1.697, 12.437], [7.202, 4.192, 7.542], [10.064, 4.243, 6.153], [7.348, 6.022, 11.888], [3.466, 5.647, 11.086], [5.148, 2.332, 8.894], [7.341, 6.294, 5.943], [0.371, 0.977, 8.758], [4.218, 2.689, 11.628], [2.243, 0.114, 10.452], [2.702, 7.331, 5.619], [9.688, 4.899, 7.605], [8.979, 2.593, 8.578], [5.714, 4.137, 5.526], [1.901, 5.56, 10.727], [3.897, 4.257, 11.793], [8.167, 5.007, 9.733], [9.943, 1.676, 7.627], [3.71, 6.91, 12.074], [5.21, 1.019, 7.908], [3.682, 9.571, 12.347], [9.837, 1.018, 24.449], [5.031, 2.77, 19.49], [6.297, 3.974, 16.921], [1.088, 3.412, 22.433], [2.84, 4.829, 22.915], [1.087, 2.166, 24.021], [8.093, 7.411, 24.024], [6.539, 9.345, 18.596], [6.339, 4.83, 22.914], [8.098, 6.562, 20.392], [2.805, 0.382, 17.247], [8.264, 1.232, 20.44], [1.326, 4.007, 15.573], [4.47, 1.119, 20.432], [8.202, 10.443, 18.867], [8.099, 8.66, 22.442], [3.205, 3.095, 17.312], [1.089, 5.939, 22.634], [9.84, 10.075, 22.927], [1.091, 8.661, 22.441], [9.799, 3.989, 18.992], [1.776, 7.518, 14.874], [9.843, 8.707, 24.404], [2.839, 8.709, 24.397], [8.089, 2.164, 24.019], [2.837, 3.461, 24.39], [5.698, 9.553, 16.694], [9.708, 8.986, 18.014], [9.838, 3.46, 24.395], [4.588, 0.691, 22.631], [2.68, 2.339, 20.267], [9.835, 5.484, 14.44], [6.388, 0.392, 20.824], [3.301, 7.828, 19.825], [4.608, 6.541, 20.426], [2.741, 9.428, 18.681], [4.59, 5.943, 22.626], [4.676, 10.23, 19.01], [6.336, 3.46, 24.385], [3.018, 5.235, 20.842], [2.837, 10.077, 22.924], [6.362, 4.129, 18.937], [2.844, 6.266, 24.443], [6.371, 5.234, 20.791], [8.091, 0.687, 22.635], [9.654, 5.228, 20.736], [9.82, 10.548, 20.936], [9.988, 2.495, 20.374], [2.838, 1.021, 24.446], [7.885, 8.348, 17.448], [1.086, 0.689, 22.636], [4.586, 3.417, 22.431], [6.338, 10.078, 22.923], [6.338, 7.739, 19.842], [6.34, 6.267, 24.442], [1.176, 8.03, 18.094], [8.094, 3.411, 22.433], [8.091, 5.94, 22.631], [10.351, 7.383, 14.082], [2.984, 3.985, 19.16], [4.587, 2.166, 24.015], [4.592, 7.413, 24.021], [9.839, 6.265, 24.447], [9.84, 4.826, 22.919], [9.396, 7.865, 19.679], [1.09, 7.412, 24.026], [8.041, 5.451, 18.729], [6.341, 8.709, 24.395], [2.758, 10.389, 20.733], [4.59, 8.665, 22.439], [6.336, 1.02, 24.444], [0.979, 1.144, 20.286], [7.604, 1.705, 15.794], [4.615, 8.487, 15.6], [8.395, 10.552, 15.075], [0.831, 10.18, 18.938], [10.043, 3.772, 15.168], [4.58, 5.343, 18.808], [9.966, 9.368, 13.907], [7.388, 4.192, 14.488], [9.418, 4.204, 16.899], [10.168, 7.438, 16.308], [1.868, 1.935, 16.708], [7.852, 2.828, 19.228], [5.497, 6.907, 15.663], [9.245, 1.121, 13.618], [6.263, 3.038, 15.314], [9.672, 10.494, 16.398], [1.158, 4.847, 18.861], [3.352, 8.07, 17.016], [7.764, 6.206, 16.182], [9.933, 5.204, 11.557], [1.584, 6.836, 16.63], [1.077, 6.9, 20.395]]}, "run_times": ["melt and quench of 2 cells with the learned potential PET-MAD, 64 runs (166 atoms): 2,461 to 4,590 s each on 4 vCPUs (AMD EPYC, Intel Xeon).", "r²SCAN relaxation, 128 runs (166 atoms): 135 to 1,340 s each on 16 vCPUs (AMD EPYC, Intel Xeon).", "HSE06 single point, 3 runs (166 atoms): 553 to 999 s each on 16 vCPUs (AMD EPYC, Intel Xeon)."]}